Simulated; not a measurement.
{"formula": "Y5Ir3", "space_group": "P4/ncc", "property": "Mössbauer parameters", "of": {"nucleus": "193Ir"}, "method": {"name": "r²SCAN", "program": "dft", "known_error": "These runs use's own PAW data, which differ from the ground state's."}, "notes": ["Spin–orbit coupling is left out, which can move the gradients at and beside Ir. In our tests it moved some heavy elements' by next to nothing, and Bi's in Bi₂Se₃ by over half."], "caution": "The crystal's structure or ground state is in some doubt; see the notes after the results.", "structure": {"origin_choice": 2, "cell": {"a": 10.877, "c": 6.393}, "sites": [["Y", "4b", 0.75, 0.25, 0], ["Y", "16g", 0.0421, 0.1613, 0.1141], ["Ir", "4c", 0.25, 0.25, 0.3665], ["Ir", "8f", 0.0968, 0.9032, 0.25]], "relaxed_in": "r²SCAN", "starting_structure": "a calculated one from the Materials Project"}, "values": {"sites": {"Ir1": {"isomer_shift_mm_per_s": 2.18, "quadrupole_splitting_mm_per_s": -3.64, "Vzz_1e21_V_per_m2": -23.6, "asymmetry": 0, "Vzz_axis": "along c (towards a neighbouring Ir)"}, "Ir2": {"isomer_shift_mm_per_s": 2.58, "quadrupole_splitting_mm_per_s": -3.21, "Vzz_1e21_V_per_m2": -20.2, "asymmetry": 0.42, "Vzz_axis": "at 70° to its shortest bond (to Y)"}}, "mean_isomer_shift_mm_per_s": 2.45}, "ground_state": {"method": "r²SCAN", "program": "dft", "energy_above_hull_meV_per_atom": 0, "magnetic_order": "none"}, "notes_on_the_results": {"notes": ["The parameters are for atoms at rest. Velocities are for the γ ray of 73 keV. The splitting has the sign of eQVzz, for the ground level's tabulated quadrupole moment Q of +751 mb (Stone, IAEA, INDC(NDS)-0833, 2021). A site's number counts its element's sites in the structure's order.", "By Löwdin's projections in the DFT code, Ir1's d orbitals hold 8.19 electrons, and dxy + dx²−y² − (dxz + dyz)/2 − dz² is +0.13, with z along the axis of Vzz; Ir2's d orbitals hold 8.23 electrons, and dxy + dx²−y² − (dxz + dyz)/2 − dz² is −0.01, with z along the axis of Vzz. These counts move charge from anions to cations, so they compare only between sites with like neighbours, and to about 0.03 electron. A positive imbalance makes Vzz more positive, but uneven p orbitals, which aren't counted, often outweigh it.", "The isomer shift is against Ir metal, from the density at the nucleus by a straight line that is fitted to the measured shifts of 7 sites. So few sites make the known error itself unsure, and five of them are complex ions, which we calculated in salts of our own choice.", "The remaining notes are on the crystal's structure and ground state.", "Learned potentials relaxed some other structures of this formula and put them higher, and DFT didn't calculate them, so one may still be lower."]}, "run_times": {"this_property": ["r²SCAN single point with electric field gradients (32 atoms, 128 k-points): 1.8 min on 4 vCPUs (Intel Xeon).", "r²SCAN single point with electric field gradients on a coarser k-mesh as a check (32 atoms, 72 k-points): 51 s on 4 vCPUs (Intel Xeon).", "r²SCAN single point (32 atoms, 128 k-points): 41 s on 16 vCPUs (AMD EPYC).", "Together these used 21 vCPU-minutes."]}}